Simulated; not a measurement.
{"formula": "TlBa2(OH)7", "space_group": "C2/c", "property": "infrared spectrum", "method": {"name": "r²SCAN, from the harmonic vibrations at Γ and the Born charges", "program": "dft", "known_error": "In our tests of r²SCAN on 200 measured infrared and Raman lines of 41 crystals, half of the frequencies were within 1.6% and nine in ten within 7%, soft ones worst, but no intensity was compared with a measurement."}, "notes": ["By symmetry, the optical modes are 23Ag + 25Bg, seen in Raman spectra alone; and 25Au + 26Bu, seen in infrared spectra alone.", "Only a few kinds of bond are examined in naming a mode's motion, so it may also stretch others.", "The lines are at their harmonic, transverse frequencies. Stability away from Γ wasn't calculated. Intensities are areas, averaged over directions and for a mole of the formula as it's written. A relative one has the largest as 100, and is null where symmetry forbids the line. Brackets give the direction of the field that is absorbed. Only the main shares of the kinetic energy are given.", "Harmonic stretches of bonds to H lie several per cent above the real ones.", "The values leave out spin–orbit coupling.", "The remaining notes are on the crystal's structure and ground state.", "The gap in r²SCAN is typically 20 to 30% too narrow, by our tests."], "values": {"infrared_active_lines": 51, "strongest_line_cm-1": 3271, "its_intensity_km_per_mol": 3488, "total_intensity_km_per_mol": 9834, "highest_polar_longitudinal_frequency_cm-1": 3778, "lines": [{"frequency_cm-1": 28, "symmetry": "Bu (⊥ b)", "relative_intensity": 0, "raman_active": false, "kinetic_energy": "Tl 50%, Ba 34%"}, {"frequency_cm-1": 54, "symmetry": "Au (∥ b)", "relative_intensity": 0, "raman_active": false, "kinetic_energy": "Tl 59%, Ba 30%"}, {"frequency_cm-1": 60, "symmetry": "Bg", "relative_intensity": null, "raman_active": true, "kinetic_energy": "Ba 84%"}, {"frequency_cm-1": 63, "symmetry": "Au (∥ b)", "relative_intensity": 0, "raman_active": false, "kinetic_energy": "Tl 52%, Ba 40%"}, {"frequency_cm-1": 76, "symmetry": "Bu (⊥ b)", "relative_intensity": 0, "raman_active": false, "kinetic_energy": "Tl 47%, Ba 44%"}, {"frequency_cm-1": 77, "symmetry": "Ag", "relative_intensity": null, "raman_active": true, "kinetic_energy": "Ba 91%"}, {"frequency_cm-1": 84, "symmetry": "Ag", "relative_intensity": null, "raman_active": true, "kinetic_energy": "Ba 86%"}, {"frequency_cm-1": 87, "symmetry": "Bu (⊥ b)", "relative_intensity": 0, "raman_active": false, "kinetic_energy": "Tl 51%, Ba 38%"}, {"frequency_cm-1": 87, "symmetry": "Bg", "relative_intensity": null, "raman_active": true, "kinetic_energy": "Ba 83%, O 16%"}, {"frequency_cm-1": 89, "symmetry": "Au (∥ b)", "relative_intensity": 0, "raman_active": false, "kinetic_energy": "Tl 47%, Ba 44%"}, {"frequency_cm-1": 90, "symmetry": "Bg", "relative_intensity": null, "raman_active": true, "kinetic_energy": "Ba 94%"}, {"frequency_cm-1": 97, "symmetry": "Au (∥ b)", "relative_intensity": 0, "raman_active": false, "kinetic_energy": "Ba 55%, Tl 31%"}, {"frequency_cm-1": 98, "symmetry": "Ag", "relative_intensity": null, "raman_active": true, "kinetic_energy": "Ba 93%"}, {"frequency_cm-1": 101, "symmetry": "Bu (⊥ b)", "relative_intensity": 4, "raman_active": false, "kinetic_energy": "Ba 54%, Tl 24%, O 22%"}, {"frequency_cm-1": 113, "symmetry": "Au (∥ b)", "relative_intensity": 0, "raman_active": false, "kinetic_energy": "Ba 55%, Tl 33%"}, {"frequency_cm-1": 121, "symmetry": "Bu (⊥ b)", "relative_intensity": 6, "raman_active": false, "kinetic_energy": "O 77%", "motion": "shifts OH groups"}, {"frequency_cm-1": 133, "symmetry": "Bg", "relative_intensity": null, "raman_active": true, "kinetic_energy": "O 92%", "motion": "shifts OH groups"}, {"frequency_cm-1": 144, "symmetry": "Ag", "relative_intensity": null, "raman_active": true, "kinetic_energy": "O 88%", "motion": "shifts OH groups"}, {"frequency_cm-1": 147, "symmetry": "Bu (⊥ b)", "relative_intensity": 9, "raman_active": false, "kinetic_energy": "O 86%", "motion": "shifts OH groups"}, {"frequency_cm-1": 153, "symmetry": "Bg", "relative_intensity": null, "raman_active": true, "kinetic_energy": "O 90%", "motion": "shifts OH groups"}, {"frequency_cm-1": 153, "symmetry": "Bg", "relative_intensity": null, "raman_active": true, "kinetic_energy": "O 90%", "motion": "shifts OH groups"}, {"frequency_cm-1": 154, "symmetry": "Au (∥ b)", "relative_intensity": 0, "raman_active": false, "kinetic_energy": "O 92%", "motion": "shifts OH groups"}, {"frequency_cm-1": 171, "symmetry": "Bu (⊥ b)", "relative_intensity": 3, "raman_active": false, "kinetic_energy": "O 92%", "motion": "shifts OH groups"}, {"frequency_cm-1": 172, "symmetry": "Bg", "relative_intensity": null, "raman_active": true, "kinetic_energy": "O 92%", "motion": "shifts OH groups"}, {"frequency_cm-1": 179, "symmetry": "Bu (⊥ b)", "relative_intensity": 12, "raman_active": false, "kinetic_energy": "O 81%", "motion": "shifts OH groups"}, {"frequency_cm-1": 181, "symmetry": "Au (∥ b)", "relative_intensity": 4, "raman_active": false, "kinetic_energy": "O 85%", "motion": "shifts OH groups"}, {"frequency_cm-1": 185, "symmetry": "Ag", "relative_intensity": null, "raman_active": true, "kinetic_energy": "O 86%", "motion": "shifts OH groups"}, {"frequency_cm-1": 187, "symmetry": "Ag", "relative_intensity": null, "raman_active": true, "kinetic_energy": "O 97%", "motion": "shifts OH groups"}, {"frequency_cm-1": 196, "symmetry": "Au (∥ b)", "relative_intensity": 0, "raman_active": false, "kinetic_energy": "O 86%", "motion": "shifts OH groups"}, {"frequency_cm-1": 201, "symmetry": "Bu (⊥ b)", "relative_intensity": 2, "raman_active": false, "kinetic_energy": "O 85%", "motion": "shifts OH groups"}, {"frequency_cm-1": 203, "symmetry": "Ag", "relative_intensity": null, "raman_active": true, "kinetic_energy": "O 91%", "motion": "shifts OH groups"}, {"frequency_cm-1": 214, "symmetry": "Au (∥ b)", "relative_intensity": 6, "raman_active": false, "kinetic_energy": "O 87%", "motion": "shifts OH groups"}, {"frequency_cm-1": 216, "symmetry": "Bg", "relative_intensity": null, "raman_active": true, "kinetic_energy": "O 90%", "motion": "shifts OH groups"}, {"frequency_cm-1": 220, "symmetry": "Au (∥ b)", "relative_intensity": 4, "raman_active": false, "kinetic_energy": "O 89%", "motion": "shifts OH groups"}, {"frequency_cm-1": 230, "symmetry": "Ag", "relative_intensity": null, "raman_active": true, "kinetic_energy": "O 96%", "motion": "shifts OH groups"}, {"frequency_cm-1": 234, "symmetry": "Bu (⊥ b)", "relative_intensity": 4, "raman_active": false, "kinetic_energy": "O 89%", "motion": "shifts OH groups"}, {"frequency_cm-1": 235, "symmetry": "Bg", "relative_intensity": null, "raman_active": true, "kinetic_energy": "O 85%", "motion": "shifts OH groups"}, {"frequency_cm-1": 243, "symmetry": "Ag", "relative_intensity": null, "raman_active": true, "kinetic_energy": "O 91%", "motion": "shifts OH groups"}, {"frequency_cm-1": 257, "symmetry": "Bg", "relative_intensity": null, "raman_active": true, "kinetic_energy": "O 92%", "motion": "shifts OH groups"}, {"frequency_cm-1": 260, "symmetry": "Bu (⊥ b)", "relative_intensity": 2, "raman_active": false, "kinetic_energy": "O 76%", "motion": "shifts OH groups"}, {"frequency_cm-1": 263, "symmetry": "Au (∥ b)", "relative_intensity": 2, "raman_active": false, "kinetic_energy": "O 88%", "motion": "shifts OH groups"}, {"frequency_cm-1": 271, "symmetry": "Ag", "relative_intensity": null, "raman_active": true, "kinetic_energy": "O 95%", "motion": "shifts OH groups"}, {"frequency_cm-1": 279, "symmetry": "Bg", "relative_intensity": null, "raman_active": true, "kinetic_energy": "O 86%", "motion": "shifts OH groups"}, {"frequency_cm-1": 280, "symmetry": "Ag", "relative_intensity": null, "raman_active": true, "kinetic_energy": "O 91%", "motion": "shifts OH groups"}, {"frequency_cm-1": 289, "symmetry": "Bu (⊥ b)", "relative_intensity": 4, "raman_active": false, "kinetic_energy": "O 66%, H 28%", "motion": "shifts OH groups"}, {"frequency_cm-1": 296, "symmetry": "Bg", "relative_intensity": null, "raman_active": true, "kinetic_energy": "O 66%, H 33%", "motion": "shifts OH groups"}, {"frequency_cm-1": 298, "symmetry": "Ag", "relative_intensity": null, "raman_active": true, "kinetic_energy": "O 93%", "motion": "shifts OH groups"}, {"frequency_cm-1": 298, "symmetry": "Au (∥ b)", "relative_intensity": 0, "raman_active": false, "kinetic_energy": "O 89%", "motion": "shifts OH groups"}, {"frequency_cm-1": 304, "symmetry": "Bu (⊥ b)", "relative_intensity": 7, "raman_active": false, "kinetic_energy": "O 88%", "motion": "shifts OH groups"}, {"frequency_cm-1": 305, "symmetry": "Au (∥ b)", "relative_intensity": 0, "raman_active": false, "kinetic_energy": "O 92%", "motion": "shifts OH groups"}, {"frequency_cm-1": 312, "symmetry": "Bg", "relative_intensity": null, "raman_active": true, "kinetic_energy": "O 52%, H 48%", "motion": "turns OH groups"}, {"frequency_cm-1": 325, "symmetry": "Bu (⊥ b)", "relative_intensity": 0, "raman_active": false, "kinetic_energy": "O 52%, H 48%"}, {"frequency_cm-1": 345, "symmetry": "Au (∥ b)", "relative_intensity": 0, "raman_active": false, "kinetic_energy": "O 84%", "motion": "shifts OH groups"}, {"frequency_cm-1": 348, "symmetry": "Bu (⊥ b)", "relative_intensity": 2, "raman_active": false, "kinetic_energy": "O 89%", "motion": "shifts OH groups"}, {"frequency_cm-1": 366, "symmetry": "Bg", "relative_intensity": null, "raman_active": true, "kinetic_energy": "O 88%", "motion": "shifts OH groups"}, {"frequency_cm-1": 437, "symmetry": "Ag", "relative_intensity": null, "raman_active": true, "kinetic_energy": "O 97%", "motion": "shifts OH groups"}, {"frequency_cm-1": 438, "symmetry": "Bg", "relative_intensity": null, "raman_active": true, "kinetic_energy": "O 92%", "motion": "shifts OH groups"}, {"frequency_cm-1": 445, "symmetry": "Au (∥ b)", "relative_intensity": 8, "raman_active": false, "kinetic_energy": "O 88%", "motion": "shifts OH groups"}, {"frequency_cm-1": 446, "symmetry": "Bu (⊥ b)", "relative_intensity": 0, "raman_active": false, "kinetic_energy": "O 83%", "motion": "shifts OH groups"}, {"frequency_cm-1": 516, "symmetry": "Bg", "relative_intensity": null, "raman_active": true, "kinetic_energy": "H 96%", "motion": "turns OH groups"}, {"frequency_cm-1": 518, "symmetry": "Bu (⊥ b)", "relative_intensity": 12, "raman_active": false, "kinetic_energy": "H 92%", "motion": "turns OH groups"}, {"frequency_cm-1": 567, "symmetry": "Ag", "relative_intensity": null, "raman_active": true, "kinetic_energy": "H 95%", "motion": "turns OH groups"}, {"frequency_cm-1": 576, "symmetry": "Au (∥ b)", "relative_intensity": 1, "raman_active": false, "kinetic_energy": "H 94%", "motion": "turns OH groups"}, {"frequency_cm-1": 664, "symmetry": "Bu (⊥ b)", "relative_intensity": 3, "raman_active": false, "kinetic_energy": "H 94%", "motion": "turns OH groups"}, {"frequency_cm-1": 675, "symmetry": "Bg", "relative_intensity": null, "raman_active": true, "kinetic_energy": "H 93%", "motion": "turns OH groups"}, {"frequency_cm-1": 709, "symmetry": "Ag", "relative_intensity": null, "raman_active": true, "kinetic_energy": "H 96%", "motion": "turns OH groups"}, {"frequency_cm-1": 715, "symmetry": "Au (∥ b)", "relative_intensity": 3, "raman_active": false, "kinetic_energy": "H 95%", "motion": "turns OH groups"}, {"frequency_cm-1": 721, "symmetry": "Bu (⊥ b)", "relative_intensity": 22, "raman_active": false, "kinetic_energy": "H 97%", "motion": "turns OH groups"}, {"frequency_cm-1": 743, "symmetry": "Au (∥ b)", "relative_intensity": 0, "raman_active": false, "kinetic_energy": "H 96%", "motion": "turns OH groups"}, {"frequency_cm-1": 756, "symmetry": "Ag", "relative_intensity": null, "raman_active": true, "kinetic_energy": "H 95%", "motion": "turns OH groups"}, {"frequency_cm-1": 761, "symmetry": "Bg", "relative_intensity": null, "raman_active": true, "kinetic_energy": "H 94%", "motion": "turns OH groups"}, {"frequency_cm-1": 782, "symmetry": "Bu (⊥ b)", "relative_intensity": 3, "raman_active": false, "kinetic_energy": "H 95%", "motion": "turns OH groups"}, {"frequency_cm-1": 783, "symmetry": "Bg", "relative_intensity": null, "raman_active": true, "kinetic_energy": "H 95%", "motion": "turns OH groups"}, {"frequency_cm-1": 808, "symmetry": "Bu (⊥ b)", "relative_intensity": 5, "raman_active": false, "kinetic_energy": "H 96%", "motion": "turns OH groups"}, {"frequency_cm-1": 820, "symmetry": "Bg", "relative_intensity": null, "raman_active": true, "kinetic_energy": "H 95%", "motion": "turns OH groups"}, {"frequency_cm-1": 826, "symmetry": "Au (∥ b)", "relative_intensity": 0, "raman_active": false, "kinetic_energy": "H 96%", "motion": "turns OH groups"}, {"frequency_cm-1": 842, "symmetry": "Ag", "relative_intensity": null, "raman_active": true, "kinetic_energy": "H 96%", "motion": "turns OH groups"}, {"frequency_cm-1": 873, "symmetry": "Ag", "relative_intensity": null, "raman_active": true, "kinetic_energy": "H 96%", "motion": "turns OH groups"}, {"frequency_cm-1": 884, "symmetry": "Au (∥ b)", "relative_intensity": 0, "raman_active": false, "kinetic_energy": "H 96%", "motion": "turns OH groups"}, {"frequency_cm-1": 925, "symmetry": "Bu (⊥ b)", "relative_intensity": 0, "raman_active": false, "kinetic_energy": "H 98%", "motion": "turns OH groups"}, {"frequency_cm-1": 930, "symmetry": "Bg", "relative_intensity": null, "raman_active": true, "kinetic_energy": "H 98%", "motion": "turns OH groups"}, {"frequency_cm-1": 1094, "symmetry": "Ag", "relative_intensity": null, "raman_active": true, "kinetic_energy": "H 96%", "motion": "turns OH groups"}, {"frequency_cm-1": 1096, "symmetry": "Au (∥ b)", "relative_intensity": 4, "raman_active": false, "kinetic_energy": "H 96%", "motion": "turns OH groups"}, {"frequency_cm-1": 1151, "symmetry": "Bg", "relative_intensity": null, "raman_active": true, "kinetic_energy": "H 97%", "motion": "turns OH groups"}, {"frequency_cm-1": 1154, "symmetry": "Bu (⊥ b)", "relative_intensity": 0, "raman_active": false, "kinetic_energy": "H 97%", "motion": "turns OH groups"}, {"frequency_cm-1": 3271, "symmetry": "Bu (⊥ b)", "relative_intensity": 100, "raman_active": false, "kinetic_energy": "H 94%", "motion": "stretches O–H"}, {"frequency_cm-1": 3284, "symmetry": "Bg", "relative_intensity": null, "raman_active": true, "kinetic_energy": "H 94%", "motion": "stretches O–H"}, {"frequency_cm-1": 3344, "symmetry": "Ag", "relative_intensity": null, "raman_active": true, "kinetic_energy": "H 94%", "motion": "stretches O–H"}, {"frequency_cm-1": 3351, "symmetry": "Au (∥ b)", "relative_intensity": 0, "raman_active": false, "kinetic_energy": "H 94%", "motion": "stretches O–H"}, {"frequency_cm-1": 3647, "symmetry": "Ag", "relative_intensity": null, "raman_active": true, "kinetic_energy": "H 94%", "motion": "stretches O–H"}, {"frequency_cm-1": 3648, "symmetry": "Bu (⊥ b)", "relative_intensity": 10, "raman_active": false, "kinetic_energy": "H 94%", "motion": "stretches O–H"}, {"frequency_cm-1": 3649, "symmetry": "Au (∥ b)", "relative_intensity": 12, "raman_active": false, "kinetic_energy": "H 94%", "motion": "stretches O–H"}, {"frequency_cm-1": 3651, "symmetry": "Bg", "relative_intensity": null, "raman_active": true, "kinetic_energy": "H 94%", "motion": "stretches O–H"}, {"frequency_cm-1": 3690, "symmetry": "Bu (⊥ b)", "relative_intensity": 17, "raman_active": false, "kinetic_energy": "H 94%", "motion": "stretches O–H"}, {"frequency_cm-1": 3691, "symmetry": "Bg", "relative_intensity": null, "raman_active": true, "kinetic_energy": "H 94%", "motion": "stretches O–H"}, {"frequency_cm-1": 3701, "symmetry": "Au (∥ b)", "relative_intensity": 6, "raman_active": false, "kinetic_energy": "H 94%", "motion": "stretches O–H"}, {"frequency_cm-1": 3701, "symmetry": "Ag", "relative_intensity": null, "raman_active": true, "kinetic_energy": "H 94%", "motion": "stretches O–H"}, {"frequency_cm-1": 3777, "symmetry": "Au (∥ b)", "relative_intensity": 1, "raman_active": false, "kinetic_energy": "H 94%", "motion": "stretches O–H"}, {"frequency_cm-1": 3777, "symmetry": "Ag", "relative_intensity": null, "raman_active": true, "kinetic_energy": "H 94%", "motion": "stretches O–H"}]}, "structure": {"cell": {"a": 11.915, "b": 6.512, "c": 10.591, "beta": 98.65}, "sites": [["Tl", "4c", 0.25, 0.25, 0], ["Ba", "8f", 0.1197, 0.1885, 0.6327], ["O", "4e", 0, 0.5099, 0.25], ["O", "8f", 0.0972, 0.051, 0.8986], ["O", "8f", 0.1678, 0.4539, 0.4575], ["O", "8f", 0.1894, 0.2081, 0.196], ["H", "4e", 0, 0.362, 0.25], ["H", "8f", 0.1073, 0.4834, 0.3855], ["H", "8f", 0.1322, 0.0603, 0.3577], ["H", "8f", 0.1385, 0.3222, 0.2023]], "relaxed_in": "r²SCAN", "starting_structure": "a calculated one from the Materials Project"}, "ground_state": {"method": "r²SCAN", "program": "dft", "energy_above_hull_meV_per_atom": 0, "magnetic_order": "none"}, "notes_on_the_results": {"notes": ["The Born charges, as means over directions and each element's atoms, are 3.14 for Tl, 2.60 for Ba, −1.62 for O and 0.43 for H. A line's dipole needn't follow from the mean Born charges, since their principal values run from −2.13 to −1.20 for O and from 0.09 to 1.28 for H."]}, "run_times": {"this_property": ["r²SCAN DFPT Γ-point phonons, permittivity and Born charges with their ground state (34 atoms, 24 k-points, further k-points of its own for the field's response): 61 s on 16 vCPUs (AMD EPYC)."]}}